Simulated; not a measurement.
{"formula": "Ca2Cu3AlSi4", "space_group": "P-4m2", "property": "Bader charges", "method": {"name": "r²SCAN, with Bader's analysis of the density", "program": "our DFT code", "known_error": "In our tests on over 100 crystals, our DFT code's and VASP's mean charges of an element differed by 0.01 e in the median, and by about 0.3 e at most, in perchlorates, where our DFT code's match a calculation with all the electrons."}, "notes": ["Sites are numbered by element in the order of the structure's list, and are given only where an element's atoms differ by 0.05 e or more.", "A Bader charge is not an oxidation state: in a salt it's usually smaller, and in an alloy it also counts how the atoms share the space.", "Our own script averages the atoms' charges, and gives any maximum of the density on a bond between two like atoms of a non-metal or metalloid to those atoms.", "Electrons between the atoms, as in an electride, count as an atom's unless the density has a maximum there."], "values": {"mean_charges_e": {"Ca": 1.38, "Cu": -0.46, "Al": 1.86, "Si": -0.81}, "charges_of_unlike_sites_e": {"Cu1": -0.34, "Cu2": -0.53, "Si1": -0.14, "Si2": -0.13, "Si3": -1.48}, "mean_basin_volumes_Å3": {"Ca": 12.9, "Cu": 15.7, "Al": 7.3, "Si": 21.1}}, "structure": {"cell": {"a": 3.949, "c": 10.561}, "sites": [["Ca", "2g", 0, 0.5, 0.2564], ["Cu", "1a", 0, 0, 0], ["Cu", "2g", 0, 0.5, 0.6318], ["Al", "1b", 0.5, 0.5, 0], ["Si", "1c", 0.5, 0.5, 0.5], ["Si", "1d", 0, 0, 0.5], ["Si", "2g", 0, 0.5, 0.8563]], "relaxed_in": "r²SCAN", "starting_structure": "a calculated one from the Alexandria database"}, "ground_state": {"method": "r²SCAN", "program": "our DFT code", "energy_above_hull_meV_per_atom": 10, "magnetic_order": "none"}, "run_times": {"this_property": ["Our DFT code, r²SCAN single point with Bader charges (10 atoms, 588 k-points): 36 s on 4 vCPUs (AMD EPYC)."]}}